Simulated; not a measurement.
{"formula": "CuAuAl2O4", "space_group": "P-6m2", "property": "dielectric response", "method": {"name": "r²SCAN perturbation theory, at 0 K", "program": "dft", "known_error": "In our tests against measurements, in r²SCAN, electronic permittivities over 5, in transition metals' compounds, were typically 16% too high (12 crystals), and static ones under 20 in those compounds were 13% off (10, mostly measured at room temperature)."}, "notes": ["In our tests on crystals that have gaps under 1.5 eV and no Pb or Bi, the electronic permittivity was up to 40% off.", "Our six compounds of Cu had electronic permittivities 15 to 38% too high.", "The indices and the reflectance, at normal incidence, hold well below the gap and above the vibrations, and the polarisability is by Clausius and Mossotti's relation. A single permittivity is a mean over directions, and the single index and the reflectance follow from the mean electronic permittivity. The principal indices are listed lowest first, and the birefringence is their spread.", "Tensors have x along a and y in the plane of a and b, and a Born tensor is that of the atom at its site's listed position, with a row for each direction of the field. An element's sites are numbered in the structure's order.", "The listed frequencies are harmonic, at Γ and transverse, with each degenerate set given once. Stability away from Γ wasn't calculated.", "The static permittivity is for a cell that keeps its shape, so it leaves out any part from a piezoelectric strain.", "The values leave out spin–orbit coupling.", "The remaining notes are on the crystal's structure and ground state.", "r²SCAN binds monovalent Cu in oxides too weakly against divalent Cu and the metal, by about 0.1 eV for each Cu atom in our test against measurement. So it makes Cu₂O unstable against CuO and Cu, though the real one is stable.", "r²SCAN puts Cu's and Ag's filled d levels too high, so such a compound's gap is typically 0.8 to 1.5 eV too narrow, and can close."], "caution": "Some of these results are doubtful; see the notes after them.", "structure": {"cell": {"a": 2.875, "c": 11.766}, "sites": [["Cu", "1a", 0, 0, 0], ["Au", "1d", "1/3", "2/3", 0.5], ["Al", "2i", "2/3", "1/3", 0.2394], ["O", "2g", 0, 0, 0.158], ["O", "2h", "1/3", "2/3", 0.3198]], "relaxed_in": "r²SCAN", "starting_structure": "a calculated one from the Open Quantum Materials Database"}, "values": {"static_permittivity": 10.5, "electronic_permittivity": 6.51, "ionic_permittivity": 4.0, "refractive_index": 2.55, "principal_refractive_indices": [2.193, 2.714, 2.714], "birefringence": 0.522, "reflectance_below_the_gap": 0.191, "electronic_polarisability_Å3_per_formula_unit": 13.0, "static_permittivity_tensor": [[11.8, 0, 0], [0, 11.8, 0], [0, 0, 7.97]], "electronic_permittivity_tensor": [[7.37, 0, 0], [0, 7.37, 0], [0, 0, 4.81]], "born_charges_e": [{"site": "Cu", "mean": 1.11, "tensor": [[0.81, 0, 0], [0, 0.81, 0], [0, 0, 1.72]]}, {"site": "Au", "mean": 1.21, "tensor": [[0.92, 0, 0], [0, 0.92, 0], [0, 0, 1.78]]}, {"site": "Al", "mean": 3.12, "tensor": [[3.1, 0, 0], [0, 3.1, 0], [0, 0, 3.14]]}, {"site": "O1", "mean": -2.15, "tensor": [[-1.97, 0, 0], [0, -1.97, 0], [0, 0, -2.49]]}, {"site": "O2", "mean": -2.13, "tensor": [[-1.99, 0, 0], [0, -1.99, 0], [0, 0, -2.4]]}], "infrared_active_frequencies_cm-1": [78, 146, 200, 420, 435, 497, 657, 782], "permittivity_that_each_adds": [0.06, 0.19, 0.02, 0.02, 0.03, 2.66, 0.99, 0.03], "other_optical_frequencies_cm-1": [72, 318, 420, 488, 738, 830], "highest_polar_longitudinal_frequency_cm-1": 851}, "ground_state": {"method": "r²SCAN", "program": "dft", "energy_above_hull_meV_per_atom": 77, "magnetic_order": "none"}, "notes_on_the_results": {"notes": ["The k-mesh may be coarse for the vibrations. It wasn't refined further, since a small error in their forces would change the static permittivity by under 4%.", "Of the 4.00 that the ions add to the mean permittivity, 2.66 comes from the vibration at 497 cm⁻¹ (kinetic energy 52% O and 48% Al) and 0.99 from that at 657 cm⁻¹ (59% O and 41% Al). The lowest vibration that adds 0.1 or more is at 146 cm⁻¹ (44% Cu, 29% Al and 23% O), and adds 0.19. The polar vibrations' mean frequency, weighted by what each adds and taken over inverse squares, is 414 cm⁻¹. That leaves out those under 146 cm⁻¹, which together add only 0.06.", "The lowest optical vibration's kinetic energy is 52% O and 48% Al, and the highest one's 62% O and 38% Al."]}, "run_times": {"this_property": ["r²SCAN DFPT Γ-point phonons, permittivity and Born charges with their ground state (8 atoms, 300 k-points, further k-points of its own for the field's response): 49 s on 16 vCPUs (Intel Xeon)."]}}